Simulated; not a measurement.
{"formula": "CuAuAl2S4", "space_group": "I-42m", "property": "phonon spectrum", "method": {"name": "harmonic phonons by finite displacements in r²SCAN", "program": "The DFT code for the forces and phonopy 4.13 for the interpolation, with our own scripts for the force constants and sums", "known_error": "In our tests of r²SCAN on insulators without moments, the highest optical frequency at Γ, without any longitudinal shift, was typically 1.3% from the measured one (91 crystals) and the entropy at 298 K 1.2% (62), with nine in ten within about 6 and 4%, but one soft polar mode was 30% too low."}, "notes": ["The force constants are from frozen waves at 4 distinct wavevectors, on a superlattice that is at least 10 Å across.", "The LO–TO splitting is from Born charges and ε∞ found by perturbation theory with r²SCAN.", "The optical frequencies at Γ are without the shift of the longitudinal modes.", "The sums over the modes are given whether or not the crystal survives to each temperature, and leave out anharmonicity and thermal expansion.", "An instability between the calculated wavevectors could be missed, as could a weak one to a uniform strain.", "The Debye temperature is that of a Debye spectrum with the same mean frequency, and can lie far from the usual one, which rests on the sound waves.", "The dispersion's lines are in the reciprocal axes of the conventional cell, and run from Γ up to the wave that doubles the primitive cell. A point with * is interpolated, which is least sure for the lowest branches, and can make a real mode imaginary. At ζ = 0 the longitudinal modes have their shift for that direction.", "Wavevectors q are in the reciprocal axes of the conventional cell.", "The values leave out spin–orbit coupling.", "The remaining notes are on the crystal's structure and ground state.", "r²SCAN puts Cu's and Ag's filled d levels too high, so such a compound's gap is typically 0.6 to 1.1 eV too narrow, and can close."], "caution": "Some of these results are doubtful; see the notes after them.", "structure": {"cell": {"a": 5.324, "c": 11.023}, "sites": [["Cu", "2a", 0, 0, 0], ["Au", "2b", 0, 0, 0.5], ["Al", "4d", 0, 0.5, 0.25], ["S", "8i", 0.234, 0.234, 0.1338]], "relaxed_in": "r²SCAN", "starting_structure": "a calculated one from the Alexandria database"}, "values": {"has_imaginary_modes": null, "highest_frequency_cm-1": 489, "optical_frequencies_at_gamma_cm-1": [23, 23, 39, 100, 100, 162, 166, 229, 229, 245, 245, 284, 314, 330, 344, 406, 406, 408, 415, 415, 442], "highest_longitudinal_frequency_at_gamma_cm-1": 486, "frequencies_at_zone_boundary_cm-1": {"q = (1/2, 1/2, 0)": [7, 18, 32, 72, 85, 91, 93, 103, 159, 186, 217, 223, 231, 232, 305, 314, 324, 349, 411, 413, 417, 421, 427, 438], "q = (1/2, 0, 1/2)": [14, 21, 24, 75, 83, 89, 144, 152, 185, 186, 200, 201, 256, 269, 282, 286, 317, 318, 405, 407, 417, 418, 446, 448], "q = (0, 0, 1)": [14, 14, 21, 80, 80, 101, 101, 112, 153, 173, 222, 222, 244, 244, 278, 310, 314, 354, 400, 411, 411, 413, 413, 489]}, "dispersion_cm-1": {"(ζ, 0, 0)": {"ζ = 0": [0, 0, 0, 23, 23, 39, 100, 100, 162, 166, 229, 237, 245, 251, 284, 313, 330, 344, 406, 406, 408, 415, 442, 466], "ζ = 1/4*": [10, 20, 21, 58, 71, 81, 113, 116, 159, 164, 224, 228, 248, 258, 281, 306, 325, 334, 397, 413, 415, 423, 431, 463], "ζ = 1/2*": [12, 22, 24, 77, 82, 87, 148, 148, 187, 189, 194, 200, 261, 264, 283, 286, 317, 319, 405, 407, 416, 425, 436, 452], "ζ = 3/4*": [18, 19, 21, 76, 84, 94, 127, 144, 156, 173, 220, 229, 245, 249, 278, 305, 310, 331, 398, 413, 415, 421, 431, 466], "ζ = 1": [14, 14, 21, 80, 80, 101, 101, 112, 153, 173, 222, 222, 244, 244, 278, 310, 314, 354, 400, 411, 411, 413, 413, 489]}, "(ζ, ζ, 0)": {"ζ = 0": [0, 0, 0, 23, 23, 39, 100, 100, 162, 166, 229, 237, 245, 251, 284, 313, 330, 344, 406, 406, 408, 415, 442, 466], "ζ = 1/8*": [12, 15, 24, 41, 50, 72, 100, 111, 162, 163, 226, 235, 239, 259, 282, 311, 328, 340, 401, 409, 414, 418, 436, 465], "ζ = 1/4*": [18, 18, 26, 65, 75, 89, 99, 150, 158, 176, 199, 227, 234, 261, 284, 311, 323, 337, 405, 413, 415, 422, 426, 457], "ζ = 3/8*": [14, 18, 29, 73, 85, 91, 100, 122, 167, 177, 213, 220, 232, 238, 299, 313, 322, 344, 412, 413, 418, 420, 425, 445], "ζ = 1/2": [7, 18, 32, 72, 85, 91, 93, 103, 159, 186, 217, 223, 231, 232, 305, 314, 324, 349, 411, 413, 417, 421, 427, 438]}, "(0, 0, ζ)": {"ζ = 0": [0, 0, 0, 23, 23, 40, 100, 100, 165, 166, 229, 229, 245, 245, 284, 314, 330, 344, 406, 406, 408, 415, 415, 486], "ζ = 1/4*": [2, 2, 27, 38, 38, 50, 99, 99, 164, 165, 228, 228, 245, 245, 284, 313, 328, 345, 407, 407, 407, 414, 414, 487], "ζ = 1/2*": [9, 9, 28, 61, 61, 81, 99, 99, 160, 167, 226, 226, 245, 245, 284, 311, 322, 349, 405, 409, 409, 414, 414, 488], "ζ = 3/4*": [13, 13, 24, 76, 76, 100, 100, 104, 155, 170, 224, 224, 244, 244, 280, 310, 317, 352, 401, 411, 411, 413, 413, 489], "ζ = 1": [14, 14, 21, 80, 80, 101, 101, 112, 153, 173, 222, 222, 244, 244, 278, 310, 314, 354, 400, 411, 411, 413, 413, 489]}}, "density_of_states": {"bin_width_cm-1": 25, "percent_of_modes": [11, 2, 3, 10, 3, 3, 7, 4, 5, 7, 3, 5, 8, 4, 0, 1, 16, 6, 2, 0]}, "mean_frequency_cm-1": 233, "mean_frequency_by_element_cm-1": {"Cu": 111, "Au": 31, "Al": 314, "S": 274}, "debye_temperature_of_the_mean_frequency_K": 448, "widest_gap_cm-1": 43, "branch_groups": [{"branches": 14, "range_cm-1": [0, 269], "kinetic_energy_percent": {"S": 41, "Au": 21, "Cu": 21, "Al": 17}}, {"branches": 4, "range_cm-1": [276, 354], "kinetic_energy_percent": {"S": 93}}, {"branches": 6, "range_cm-1": [397, 489], "kinetic_energy_percent": {"Al": 58, "S": 42}}], "zero_point_energy_meV_per_atom": 43.4, "vibrational_free_energy_meV_per_atom": {"50 K": 42, "100 K": 37, "200 K": 17, "298 K": -11, "600 K": -139, "1000 K": -367}, "vibrational_entropy_J_per_K_mol_atoms": {"50 K": 6.7, "100 K": 13.0, "200 K": 23.8, "298 K": 32.0, "600 K": 48.3, "1000 K": 60.7}, "isochoric_heat_capacity_J_per_K_mol_atoms": {"50 K": 6.6, "100 K": 12.1, "200 K": 19.1, "298 K": 21.8, "600 K": 24.1, "1000 K": 24.6}, "isochoric_specific_heat_at_298_K_J_per_g_K": 0.395, "mean_on_site_force_constant_N_per_m": {"Cu": 61, "Au": 33, "Al": 185, "S": 163}, "rms_displacement_along_one_axis_at_298_K_Å": null, "rms_displacement_along_one_axis_at_0_K_Å": null, "rms_displacement_by_axis_at_298_K_Å": null}, "ground_state": {"method": "r²SCAN", "program": "dft", "energy_above_hull_meV_per_atom": 99, "magnetic_order": "none"}, "notes_on_the_results": {"notes": ["The zone's boundary is listed only where a wave doubles the cell. The softest mode there has 91% of its kinetic energy on Au, and moves the atoms mostly perpendicular to c. Au moves furthest.", "A mode at Γ or on the zone's boundary is too soft, beside the calculation's noise, to be sure of its frequency or that it's real, so the displacements are unsettled and may be far off, and the sums at 50 to 200 K are less sure than the rest."]}, "run_times": {"this_property": ["r²SCAN single point, 11 runs (8 atoms, 128 k-points): 8 to 21 s each on 4 vCPUs (Intel Xeon), summing to 2.8 min.", "r²SCAN single point, 24 runs (16 atoms, 64 k-points): 5 to 21 s each on 16 vCPUs, summing to 3.9 min.", "r²SCAN DFPT permittivity and Born charges with their ground state (8 atoms, 147 k-points, further k-points of its own for the field's response): 10 s on 16 vCPUs (AMD EPYC).", "phonopy, phonon spectrum and thermal properties from given force constants (8 atoms): 3 s on 4 vCPUs (Intel Xeon).", "phonopy, phonon density of states from given force constants (8 atoms): 2 s on 4 vCPUs (Intel Xeon).", "phonopy, phonon dispersion from given force constants (8 atoms): 2 s on 4 vCPUs (Intel Xeon).", "Together these used 77 vCPU-minutes."]}}